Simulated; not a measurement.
{"formula": "BiOCl", "space_group": "P4/nmm", "property": "relaxed structure and ground state", "method": {"name": "r²SCANh", "program": "dft", "in_general": "The crystal is relaxed with density functional theory in a plane-wave PAW code, using r²SCANh, a hybrid of r²SCAN with a tenth of exact exchange, with spin. DFT starts from a learned potential's guess (PET-MAD or PET-OMat) where that lies near the starting structure, and from the starting structure too where the guess goes far. A few collinear magnetic orders are tried wherever a moment survives, and the relaxation keeps the starting symmetry unless such an order lowers it. All this is at 0 K, for perfectly ordered crystals, without zero-point energy, spin–orbit coupling, a Hubbard U or long-range dispersion forces. Here r²SCAN relaxes each crystal first and searches its magnetic orders. r²SCANh then relaxes it again on a coarser k-mesh, and its energy is corrected to the usual mesh by the change that r²SCAN shows between the two. That leaves an error of about 2 meV per atom in an insulator, and up to 20 in a metal. Where both functionals give a crystal no moments and a gap of over 0.15 eV, and r²SCAN shows that the coarser mesh displaces its structure, that is corrected in the same way.", "caveats": ["Spin–orbit coupling, which is left out, may narrow this gap. In our tests on 266 insulators with bismuth, pooled over methods from PBE and r²SCAN to hybrids and G₀W₀, it took 0.45 eV off the gap in the median, and up to 1.7."]}, "values": {"volume_Å3_per_atom": 19.04, "density_g_per_cm3": 7.57, "formation_energy_eV_per_atom": -1.385, "band_gap_eV": 3.6, "least_direct_gap_eV": 4.12, "magnetic_order": "none"}, "structure": {"origin_choice": 2, "cell": {"a": 3.882, "c": 7.58}, "sites": [["Bi", "2c", 0.25, 0.25, 0.1649], ["O", "2a", 0.75, 0.25, 0], ["Cl", "2c", 0.25, 0.25, 0.6563]], "relaxed_in": "r²SCANh", "starting_structure": "a measured one from the Crystallography Open Database", "before_relaxation": {"space_group": "P4/nmm", "origin_choice": 2, "cell": {"a": 3.886, "c": 7.349}, "sites": [["Bi", "2c", 0.25, 0.25, 0.171], ["O", "2a", 0.75, 0.25, 0], ["Cl", "2c", 0.25, 0.25, 0.6472]]}}, "measured": ["Measured at an unlisted temperature: a = 3.886 Å and c = 7.349 Å (Biswas et al., Crystal Growth & Design, 2013; COD 4509949). The relaxed volume is 2.9% larger. In the measured cell, the relaxed fractional coordinates put every atom within 0.07 Å of its measured place."], "notes_on_the_results": {"notes": ["Relaxed BiOCl: space group P4/nmm, 6 atoms in the primitive cell, 19.04 Å³ per atom, 7.57 g/cm³", "Neighbours: Bi has 4 O at 2.31 Å and 4 Cl at 3.06 Å. O has 4 Bi at 2.31 Å. Cl has 4 Bi at 3.06 Å. The shortest Bi–Bi distance is 3.71 Å.", "The strongest bonds, judged by their lengths, form layers, and the shortest contact between those is Cl–Cl at 3.63 Å.", "Formation energy: −1.385 eV per atom, from rhombohedral Bi (space group R-3m), O₂ molecules and Cl₂ molecules.", "Magnetism: no moments.", "r²SCAN had relaxed the crystal to 19.16 Å³ per atom.", "Band gap (r²SCANh): 3.60 eV, indirect, from a point near k = (0.42, 0, 0.5) to Z. The least direct gap is 4.12 eV, at Z. Spin–orbit coupling, which is left out, may narrow this gap. In our tests on 266 insulators with bismuth, pooled over methods from PBE and r²SCAN to hybrids and G₀W₀, it took 0.45 eV off the gap in the median, and up to 1.7. On this structure r²SCAN's gap is 2.99 eV, and its least direct gap is 3.46 eV. Here k is in the reciprocal axes of the conventional cell."]}, "run_times": {"this_calculation": ["r²SCAN single point, 3 runs (6 atoms): from 2 s (32 k-points) to 9 s (72 k-points, spin-polarised) on 4 vCPUs, summing to 15 s.", "r²SCAN relaxation, 2 runs (6 atoms): 6 s (384 k-points, 2 steps) and 11 s (72 k-points, 6 steps) on 4 vCPUs (Intel Xeon 6975P-C).", "r²SCANh relaxation (6 atoms, 32 k-points, 6 steps): 41 s on 16 vCPUs (Intel Xeon).", "r²SCAN single point with band energies, 4 runs (6 atoms, 72 k-points): from 3 s (bands at 33 k-points) to 4 s (bands at 72 k-points) on 4 vCPUs (AMD EPYC), summing to 13 s.", "r²SCANh single point with band energies (6 atoms, 72 k-points, bands at 2 k-points): 41 s on 16 vCPUs (AMD EPYC).", "Together these used 25 vCPU-minutes."]}}